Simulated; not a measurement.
{"formula": "TlTi2F7", "space_group": "Cmmm", "property": "orbital make-up of the electronic states", "method": {"name": "r²SCAN+U (U = 1.4 eV on Ti), with Löwdin's projections of the states", "program": "our DFT code", "known_error": "In our tests on eleven compounds of Cr to Ni, VASP's U, which acts on other orbitals than our DFT code's, gave the d states 1 to 9 points more of the valence edge, in one made the lowest empty state another band's, and moved the d states' centre up by up to 0.4 eV and the anion's p down by up to 0.6 in the five where those were compared, while another choice of orbitals often changes a share by 10 to 60% of itself."}, "notes": ["Our DFT code projects the states on free atoms' orbitals, made orthogonal by Löwdin's method, and our own script averages over energy, so counts and shares are approximate.", "A shell's centre is the mean energy of the middle 80% of its filled states, over all its element's atoms, and its marks are the means around their 10% and 90% points. Its count includes its share of the bonds, so a formally empty shell has one too.", "What a shell has below the lowest energy that is counted, as in the 2s bands of N, O and F, is left out, so its count can be short.", "Energies are from the valence-band top, and states are counted down to −12 eV, or −17 for Tl 6s. A shell may have gaps between its marks, so its centre is a mean and needn't be a level. Weight in a distant band can pull a mark far out, and the centre too.", "The U lowers the filled states of the shell that it acts on and raises the empty ones, so these figures depend on its size.", "The shares of the highest filled and the lowest empty state are means over any states that are degenerate with them. Those within 0.3 eV can differ, since a flatter band nearby can outweigh that state.", "The rest of the states lies in shells that aren't named, such as most elements' outer s, or in no orbital, as between the atoms. Most metals' empty p shells aren't projected on, so their neighbours' counts and shares take in part of that weight.", "These states are calculated without spin–orbit coupling, which would split Tl 6p.", "The remaining notes are on the crystal's structure and ground state.", "In our tests on five chlorides and bromides, the gap in r²SCAN with a U was up to 1.5 eV too narrow. We have tested no fluoride, whose gap may be several eV too narrow.", "r²SCAN+U can choose the wrong magnetic order, or give one to a crystal that really has none.", "A U can give moments to a compound with one d electron that really has none, as it does the metal SrVO₃, and VO₂, whose ions really pair."], "caution": "The crystal's structure or ground state is in some doubt; see the notes after the results.", "values": {"filled_shells": {"Tl 6s": {"electrons_per_atom": 1.9, "centre_eV": -3.76, "lower_mark_eV": -7.1, "upper_mark_eV": -2.7}, "Tl 6p": {"electrons_per_atom": 0.4, "centre_eV": -5.92, "lower_mark_eV": -7.3, "upper_mark_eV": -4.3}, "Ti 3d": {"electrons_per_atom": 1.9, "centre_eV": -3.45, "lower_mark_eV": -7.1, "upper_mark_eV": 0.0}, "F 2p": {"electrons_per_atom": 5.6, "centre_eV": -5.61, "lower_mark_eV": -7.1, "upper_mark_eV": -4.2}}, "shares_within_0.3_eV_of_the_valence_band_top_percent": {"Ti 3d": 85, "F 2p": 13, "the rest": 1}, "shares_within_0.3_eV_of_the_conduction_band_bottom_percent": {"Ti 3d": 91, "F 2p": 7, "Tl 6p": 1, "the rest": 1}, "shares_of_the_highest_filled_state_percent": {"Ti 3d": 84, "F 2p": 15, "the rest": 1}, "shares_of_the_lowest_empty_state_percent": {"Ti 3d": 96, "F 2p": 3, "the rest": 1}}, "structure": {"cell": {"a": 6.331, "b": 10.829, "c": 4.022}, "sites": [["Tl", "2a", 0, 0, 0], ["Ti", "4j", 0, 0.3115, 0.5], ["F", "2c", 0.5, 0, 0.5], ["F", "4i", 0, 0.3052, 0], ["F", "8q", 0.1931, 0.1491, 0.5]], "relaxed_in": "r²SCAN+U (U = 1.4 eV on Ti)", "starting_structure": "a calculated one from the Alexandria database"}, "ground_state": {"method": "r²SCAN+U", "program": "our DFT code", "energy_above_hull_meV_per_atom": 16, "magnetic_order": "antiferromagnetic"}, "notes_on_the_results": {"notes": ["The remaining notes are on the crystal's structure and ground state.", "The electrons with a U may settle in several states, and this is the lowest that a search found in this cell."]}, "run_times": {"this_property": ["Our DFT code, r²SCAN+U single point with density of states (20 atoms, 75 k-points, 700-point k-mesh for the density of states, spin-polarised): 19 s on 16 vCPUs (AMD EPYC)."]}}